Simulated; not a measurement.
{"formula": "Fe2CoNi8", "space_group": "C2/m", "property": "electric field gradients and quadrupole couplings", "method": {"name": "r²SCAN", "program": "our DFT code", "known_error": "In our tests on 74 crystals, none a known magnet or with a U, 83 quadrupole couplings lay typically 10% from the measured ones, but small ones can be far off, and in four salts with nearly degenerate d orbitals Fe's Mössbauer splittings were mostly 1.6 to 3 times too large."}, "notes": ["The gradients are for atoms at rest. Vzz is the tensor's principal value of largest size. A coupling is the size of eQVzz/h, for the isotope's tabulated quadrupole moment Q (Stone, IAEA, INDC(NDS)-0833, 2021). A site's number counts its element's sites in the structure's order.", "The gradient at Ni1, Ni2, Ni3 and Ni4 is less sure than the known error says. In our repeats of gradients over 0.3 × 10²¹ V/m² that passed our other checks, our DFT code's and VASP's sizes differed by over a quarter at 17 of 48 sites of Ni and 12 of 44 of Ir, against 4% of all others.", "The gradients are those of the magnetic state, whose order, uneven filling of the orbitals or slight distortion can give a site a gradient or an asymmetry that the structure's symmetry forbids. Where it makes a site's atoms differ, the largest is given. An NQR line leaves out the hyperfine field of that order, which would split it.", "The remaining notes are on the crystal's structure and ground state.", "r²SCAN puts the magnetic metals Cr, Fe and Co too low in energy beside many of their compounds, so one that has been made can seem unstable, most of all where that element is among its competing phases.", "r²SCAN can give a metal moments that are too large, or that the real one lacks, and can choose the wrong order."], "caution": "Some of these results are doubtful; see the notes after them.", "values": {"sites": {"Fe": {"Vzz_1e21_V_per_m2": 0.17, "asymmetry": 0.65}, "Co": {"Vzz_1e21_V_per_m2": -1.64, "asymmetry": 0.19, "Vzz_axis": "along c", "isotope": "59Co", "quadrupole_coupling_size_MHz": 16.6, "highest_NQR_line_MHz": 3.55}, "Ni1": {"Vzz_1e21_V_per_m2": 0.55, "asymmetry": 0.72, "isotope": "61Ni", "quadrupole_coupling_size_MHz": 2.15, "highest_NQR_line_MHz": 1.17}, "Ni2": {"Vzz_1e21_V_per_m2": -0.36, "asymmetry": 0.44, "isotope": "61Ni", "quadrupole_coupling_size_MHz": 1.41, "highest_NQR_line_MHz": 0.725}, "Ni3": {"Vzz_1e21_V_per_m2": -1.65, "asymmetry": 0.09, "isotope": "61Ni", "quadrupole_coupling_size_MHz": 6.45, "highest_NQR_line_MHz": 3.23}, "Ni4": {"Vzz_1e21_V_per_m2": 0.53, "asymmetry": 0.51, "isotope": "61Ni", "quadrupole_coupling_size_MHz": 2.07, "highest_NQR_line_MHz": 1.08}}}, "structure": {"cell": {"a": 12.636, "b": 3.495, "c": 5.56, "beta": 105.43}, "sites": [["Fe", "4i", 0.3644, 0, 0.819], ["Co", "2a", 0, 0, 0], ["Ni", "4i", 0.0898, 0, 0.4533], ["Ni", "4i", 0.1816, 0, 0.9059], ["Ni", "4i", 0.2723, 0, 0.3637], ["Ni", "4i", 0.4541, 0, 0.2727]], "relaxed_in": "r²SCAN", "starting_structure": "a calculated one from the Alexandria database"}, "ground_state": {"method": "r²SCAN", "program": "our DFT code", "energy_above_hull_meV_per_atom": 33, "magnetic_order": "ferromagnetic"}, "notes_on_the_results": {"notes": ["By Löwdin's projections, Co's d orbitals hold 7.77 electrons, and dxy + dx²−y² − (dxz + dyz)/2 − dz² is −0.04, with z along the axis of Vzz. These counts move charge from anions to cations, so they compare only between sites with like neighbours, and to about 0.03 electron. A positive imbalance makes Vzz more positive, but uneven p orbitals, which aren't counted, often outweigh it.", "At Fe, Ni1, Ni2, Ni3 and Ni4, a coarser mesh of k-points may change the gradient by up to a quarter, or by 0.04 × 10²¹ V/m² where it is small."]}, "run_times": {"this_property": ["Our DFT code, r²SCAN single point with electric field gradients, 2 runs (11 atoms, spin-polarised): 97 s (800 k-points) and 3.0 min (1,764 k-points) on 16 vCPUs (AMD EPYC).", "Our DFT code, r²SCAN single point (11 atoms, 800 k-points, spin-polarised): 2.0 min on 16 vCPUs (AMD EPYC).", "Together these used 1.8 vCPU-hours."]}}